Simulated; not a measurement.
{"formula": "ThNiCd", "space_group": "Cmcm", "property": "relaxed structure and formation energy", "method": {"name": "r²SCAN", "program": "our DFT code", "known_error": "On alloys and other crystals with few anions or none in our tests, it missed measured formation enthalpies by 0.05 eV per atom and volumes by 1.5% on average. Its competing phases and elements may have used any of our builds. Put on one zero, their energies agreed within 0.13 meV per atom in nine of ten, but about one magnetic run in fifty ended in another state."}, "notes": ["A learned potential took the relaxation's first steps, and DFT finished it. No distortion of lower symmetry was looked for, except any that an order of spins or orbitals brings, so the crystal may be unstable against one.", "The values with spin–orbit coupling rest on a further run, with no atom moved. All the others leave it out. In our tests on ThN and ThTe, the coupling raised the formation energy by 0.01 eV per atom in our DFT code, but by 0.06 and 0.03 in VASP.", "The hull is built from a list of measured and predicted phases of these elements, in the same method. Most of those were relaxed by a learned potential and then loosely by DFT, which in a few left the potential's cell as it was.", "In our tests the cohesive energies of 22 transition metals missed by 0.4 eV per atom on average, and a compound carries its elements' errors in proportion.", "In our tests the cohesive energies of Th to Cm missed by up to 1 eV per atom.", "The states at the Fermi level are averaged over about 0.1 eV.", "The formation energy is relative to fcc Th, ferromagnetic fcc Ni and hcp Cd.", "Our list of phases has no other structure of this formula, so none was compared.", "Thorium has no stable isotope, so this crystal is radioactive."], "structure": {"cell": {"a": 3.65, "b": 17.054, "c": 4.196}, "sites": [["Th", "4c", 0, 0.0893, 0.25], ["Ni", "4c", 0, 0.4525, 0.25], ["Cd", "4c", 0, 0.2909, 0.25]], "relaxed_in": "r²SCAN", "before_relaxation": {"source": "a calculated one from the Open Quantum Materials Database", "space_group": "Cmcm", "cell": {"a": 3.68, "b": 17.168, "c": 4.173}, "sites": [["Th", "4c", 0, 0.0897, 0.25], ["Ni", "4c", 0, 0.4525, 0.25], ["Cd", "4c", 0, 0.2912, 0.25]]}}, "values": {"formation_energy_eV_per_atom": -0.385, "energy_above_hull_meV_per_atom": 0, "cohesive_energy_eV_per_atom": 4.27, "band_gap_eV": 0.0, "states_at_fermi_level_per_eV_per_atom": 0.5, "unenhanced_sommerfeld_coefficient_mJ_per_K2_per_mol_of_atoms": 1.17, "density_g_per_cm3": 10.25, "volume_Å3_per_atom": 21.76, "magnetic_order": "none", "formation_energy_with_spin_orbit_eV_per_atom": -0.399, "band_gap_with_spin_orbit_eV": 0.0, "states_at_fermi_level_with_spin_orbit_per_eV_per_atom": 0.46, "dimensions_of_bonding": 3, "is_polar": false, "nearest_neighbours_Å": {"Ni–Ni": 2.65, "Ni–Cd": 2.75, "Th–Ni": 2.87}, "neighbours": {"Th": "6 Ni (4 at 2.87 and 2 at 2.96 Å), 5 Cd (1 at 3.44 and 4 at 3.45 Å) and 4 Th (2 at 3.65 and 2 at 3.70 Å)", "Ni": "2 Ni at 2.65 Å, 1 Cd at 2.75 Å and 6 Th (4 at 2.87 and 2 at 2.96 Å)", "Cd": "1 Ni at 2.75 Å, 4 Cd at 3.11 Å and 5 Th (1 at 3.44 and 4 at 3.45 Å)"}, "lowest_mixture_of_other_formulas": [{"formula": "Th2Ni2Cd", "space_group": "P4/mbm", "share_of_atoms": 0.783, "formation_energy_eV_per_atom": -0.416, "structure_is_from": "OQMD"}, {"formula": "ThCd11", "space_group": "Pm-3m", "share_of_atoms": 0.193, "formation_energy_eV_per_atom": -0.122, "structure_is_from": "the Materials Project"}, {"formula": "ThNi5", "space_group": "P6/mmm", "share_of_atoms": 0.024, "formation_energy_eV_per_atom": -0.363, "structure_is_from": "the Materials Project"}], "energy_above_that_mixture_meV_per_atom": -27}, "notes_on_the_results": {"notes": ["The relaxed crystal is itself among the listed phases, one from OQMD.", "No lower state came from starting with parallel or opposed spins."]}, "run_times": {"relaxation_and_ground_state": ["The learned potential PET-OMat, first guess at the structure, which DFT may not use (6 atoms): 10 s on 4 vCPUs (Intel Xeon).", "Our DFT code, r²SCAN single point, 9 runs: from 9 s (6 atoms, 80 k-points, spin-polarised) to 36 s (12 atoms, 140 k-points, spin-polarised, light settings) on 4 vCPUs (Intel Xeon), summing to 2.9 min.", "Our DFT code, r²SCAN single point, 3 runs (12 atoms, 120 k-points, spin-polarised, light settings): 11 to 18 s each on 16 vCPUs (Intel Xeon), summing to 44 s.", "Our DFT code, r²SCAN relaxation (6 atoms, 320 k-points, 6 steps): 27 s on 4 vCPUs (Intel Xeon).", "Our DFT code, r²SCAN single point with band energies (6 atoms, 384 k-points, bands at 292 k-points): 12 s on 16 vCPUs (Intel Xeon).", "Our DFT code, r²SCAN single point with density of states (6 atoms, 189 k-points, 1,512-point k-mesh for the density of states): 17 s on 4 vCPUs (Intel Xeon).", "Our DFT code, r²SCAN+SOC single point with density of states (6 atoms, 189 k-points, 1,512-point k-mesh for the density of states): 26 s on 16 vCPUs (Intel Xeon).", "Together these used 37 vCPU-minutes."]}}